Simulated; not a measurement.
{"material": "amorphous SiO₂/largely crystalline HfO₂ with an oxide layer of 75% Dy and 25% Sr", "family": "dipole layers between amorphous silica and largely crystalline hafnia", "design": {"dopant": "Dy", "codopant": "Sr", "share": 25}, "added_cations_1e14_per_cm2": {"Dy": 5.44, "Sr": 1.81}, "method": "Learned potentials made this structure. NEP89 quenched the two films, and PET-MAD relaxed them, and then, with every mass set to 25 u, melted the middle of the stack at 5000 K, held it at 3200 K for 4.5 ps, cooled it to 1400 K in 9 ps and then to 100 K, and relaxed it. r²SCAN in our DFT code at 500 eV (PAW, Γ point, dipole correction) then relaxed it for up to 12 steps, towards 0.12 eV/Å. Atoms tagged 0 stayed where the potentials put them, and those tagged 2 moved as one body. The undoped stacks' and crystalline oxides' values were calculated beforehand in our DFT code, with the same PAW files. A threshold shift is the vacuum step of a blank, which is the same stack with a layer of HfO₂, less this stack's. The learned potential is poor for open 4f shells, so it melted Y in place of Dy, and only the DFT relaxation tells the two apart. There Dy is trivalent, with its 4f electrons held in the core, so their levels are left out of the gap.", "check_against_measurements": "This method missed its check: for six elements, differences between mean shifts were 0.32 V off, where 0.25 was allowed and predicting no change gives 0.44. That supports a large change's direction, and not its size. The other quantities are unchecked. Measured with Dy alone, in other stacks: about −0.25 V from a 1 nm cap, of which an unknown share reached the interface (Van Elshocht et al., Journal of Vacuum Science and Technology B 27, 209, 2009). Measured with Sr alone, in other stacks: the most negative of five caps of unknown dose (Kirsch et al., Applied Physics Letters, 2008), whose shifts were 0.25 to 0.6 V in size (Sivasubramani et al., VLSI Symposium 2007).", "limits": "There is no silicon channel, gate metal or fixed charge, and the layer was put at the interface by hand. The potentials have no explicit long-range electrostatics. PET-MAD's energies favour large dipoles more than r²SCAN's do, so it probably exaggerates differences between layers. The slab's free faces can set its gap. The melt's height is fixed by an assumed volume for each oxide, which the added thickness mostly repeats.", "note": "This is one small glass. Its step scatters from glass to glass by 0.6 to 1.2 V, depending on the layer, so only the mean of many is a prediction. A state's shares are as our DFT code divides it among the atoms, and another division would give other shares.", "caution": "Some of these results are doubtful; see the notes after them.", "zero_of_the_shifts": "The blank only adds HfO₂ to HfO₂, which should shift nothing, yet its vacuum step lies 0.26 ± 0.05 V from that of the stack with no layer, for an unknown cause. So the zero of these shifts is unsure by about that much, and those from the blank were mostly more negative than the measured ones.", "threshold_shift_of_all_cells_V": {"mean": -0.654, "standard_error": 0.077, "cells": 128, "mean_from_the_stack_with_no_layer": -0.39}, "r2SCAN": {"vacuum_step_hafnia_less_silica_eV": -0.878, "slab_gap_eV": 4.435, "highest_filled_state_shares": {"O": 0.94, "Si": 0.0, "Hf": 0.04, "Dy": 0.01, "Sr": 0.01}, "lowest_empty_state_shares": {"O": 0.39, "Si": 0.0, "Hf": 0.6, "Dy": 0.0, "Sr": 0.0}, "threshold_shift_V": -0.491, "largest_force_left_eV_per_angstrom": 0.109, "dopants": {"Dy": {"effective_coordination_number": 5.71, "oxygen_bond_angstrom": 2.271, "share_of_its_oxygens_on_Si": 0.38, "share_of_its_oxygens_on_Hf": 0.62}, "Sr": {"effective_coordination_number": 4.99, "oxygen_bond_angstrom": 2.572, "share_of_its_oxygens_on_Si": 0.58, "share_of_its_oxygens_on_Hf": 0.5}}, "Si_O_Si_bridges": 43, "oxygens_on_one_Si": 10, "O_O_bonds": 0}, "structure_from_the_learned_potentials": {"cell_angstrom": [10.5, 10.5, 29.0], "elements": "O O Si O O O O Si Si O O Si O O O Si O O Si Si Si O O Si O O O Si O O Si Si O O O O O Si Si O O O Si Si O O Si O O Si O O O O O O O O O Si O Si Si O O O O Si Si O O Si Hf O O O Hf Hf O O O Hf O Hf O Hf Hf O O Hf Hf O O O O Hf O O O O Hf Hf O Hf Hf O O O O O O O O O Hf Hf Hf Hf O O O O O Hf O O Hf O O O O Hf O O O Hf Hf O O O Hf O O O O O O O O Dy Dy O O Dy O Sr O O Sr Dy Dy O Dy", "tags": "1000101110101100011011011111001100111011010100010001010111100101000010001122121211112122222221222112121221121122111212221221111111121222112212211111111111111111111", "positions_angstrom": [[9.984, 3.384, 9.765], [0.514, 7.755, 7.945], [7.578, 5.099, 5.984], [5.448, 2.96, 7.338], [10.029, 1.385, 11.195], [6.96, 9.418, 5.767], [7.586, 7.174, 14.518], [7.558, 4.148, 12.654], [2.536, 0.598, 9.312], [1.35, 4.02, 5.4], [1.829, 9.902, 13.318], [0.034, 3.964, 6.384], [1.289, 1.593, 9.179], [2.206, 8.037, 11.578], [3.249, 5.728, 5.63], [6.077, 6.374, 8.238], [7.47, 6.648, 5.41], [9.652, 6.277, 9.466], [10.244, 1.836, 9.59], [3.808, 7.034, 6.394], [5.258, 2.832, 10.97], [6.618, 3.456, 11.566], [5.039, 7.69, 5.565], [9.18, 10.495, 11.568], [0.198, 6.289, 11.777], [8.034, 0.006, 10.43], [5.707, 1.311, 10.513], [3.086, 4.118, 12.897], [6.71, 7.757, 7.671], [0.316, 5.029, 7.576], [6.573, 0.122, 9.741], [1.575, 9.566, 11.763], [4.504, 6.445, 7.768], [2.979, 3.756, 7.471], [8.692, 3.225, 13.329], [2.502, 0.074, 10.864], [8.492, 5.171, 11.732], [4.164, 3.02, 8.295], [9.195, 6.458, 10.991], [10.484, 9.459, 11.373], [4.05, 3.232, 5.147], [1.78, 6.134, 9.66], [5.555, 2.891, 5.732], [7.152, 5.745, 15.104], [9.461, 0.794, 8.578], [3.743, 1.508, 8.703], [9.966, 0.881, 7.048], [5.981, 9.141, 10.046], [0.534, 10.145, 6.736], [2.902, 4.169, 5.88], [2.411, 9.718, 8.475], [6.161, 6.521, 9.875], [6.595, 4.036, 5.22], [4.106, 3.077, 12.091], [0.008, 2.388, 6.772], [6.691, 4.801, 13.84], [3.694, 4.566, 14.31], [2.831, 5.593, 12.06], [5.823, 7.936, 12.354], [0.559, 6.25, 8.586], [9.084, 4.483, 5.818], [6.472, 7.816, 10.89], [1.488, 8.949, 7.39], [4.698, 3.676, 9.678], [8.576, 0.774, 6.238], [6.12, 1.372, 5.557], [6.996, 5.216, 7.519], [7.029, 0.372, 6.493], [1.767, 6.5, 11.251], [2.605, 8.134, 6.504], [6.599, 0.377, 8.117], [6.583, 7.89, 6.046], [1.612, 5.441, 18.464], [3.199, 8.987, 20.102], [6.515, 5.475, 23.845], [1.596, 0.227, 22.039], [4.264, 3.722, 19.686], [2.707, 8.974, 22.321], [0.544, 1.506, 15.759], [9.373, 3.725, 21.84], [5.36, 5.424, 19.939], [9.576, 3.672, 19.642], [5.667, 0.002, 18.369], [6.895, 1.967, 18.543], [4.073, 1.977, 23.809], [9.754, 0.217, 19.651], [0.121, 0.224, 23.426], [4.126, 0.228, 21.845], [9.322, 1.976, 23.8], [2.71, 1.977, 22.33], [7.957, 5.474, 22.317], [9.32, 5.48, 23.796], [6.517, 8.97, 23.845], [8.26, 8.984, 20.15], [1.264, 1.975, 23.853], [5.372, 0.221, 23.43], [4.124, 3.724, 21.846], [2.95, 7.072, 18.19], [3.429, 1.819, 16.068], [6.843, 3.722, 22.038], [4.209, 7.08, 19.748], [5.37, 7.222, 23.423], [8.349, 7.265, 18.194], [5.371, 3.723, 23.431], [7.959, 1.974, 22.323], [8.2, 3.516, 18.134], [8.255, 5.459, 20.168], [1.594, 3.725, 22.04], [7.569, 9.006, 16.42], [0.369, 3.932, 17.829], [9.371, 7.224, 21.834], [6.843, 0.223, 22.036], [0.257, 5.457, 19.937], [2.861, 5.384, 20.175], [7.209, 9.066, 18.326], [0.118, 3.725, 23.428], [4.699, 0.389, 16.449], [2.707, 5.476, 22.323], [1.263, 5.477, 23.847], [9.375, 0.228, 21.838], [0.434, 7.124, 17.853], [4.121, 7.222, 21.839], [6.516, 1.971, 23.849], [4.145, 0.396, 19.775], [5.756, 7.723, 18.724], [5.46, 1.974, 19.99], [9.65, 7.193, 19.751], [6.156, 1.78, 16.448], [3.052, 3.977, 17.94], [8.204, 2.036, 20.232], [8.274, 0.403, 18.279], [0.118, 7.224, 23.42], [9.838, 9.065, 14.933], [1.59, 7.225, 22.028], [4.074, 8.972, 23.796], [7.957, 8.973, 22.315], [0.889, 10.174, 15.106], [8.504, 10.489, 12.987], [6.841, 7.224, 22.028], [1.265, 8.971, 23.845], [1.782, 8.894, 18.235], [9.322, 8.975, 23.791], [4.072, 5.477, 23.801], [2.049, 9.005, 16.171], [1.634, 3.452, 12.907], [8.146, 7.683, 11.137], [0.482, 10.439, 17.972], [3.152, 0.084, 18.024], [5.615, 3.641, 18.152], [1.606, 1.949, 17.68], [9.276, 7.459, 16.211], [5.955, 5.609, 16.187], [5.118, 9.703, 14.926], [10.317, 3.574, 11.918], [8.54, 5.325, 15.866], [3.876, 7.89, 13.772], [0.368, 8.849, 19.866], [2.939, 1.986, 20.089], [9.155, 2.982, 15.851], [7.24, 9.253, 14.244], [6.89, 5.506, 18.373], [0.218, 1.984, 19.614], [4.571, 3.701, 16.139]]}, "structure_after_r2SCAN": {"cell_angstrom": [10.5, 10.5, 29.0], "elements": "O O Si O O O O Si Si O O Si O O O Si O O Si Si Si O O Si O O O Si O O Si Si O O O O O Si Si O O O Si Si O O Si O O Si O O O O O O O O O Si O Si Si O O O O Si Si O O Si Hf O O O Hf Hf O O O Hf O Hf O Hf Hf O O Hf Hf O O O O Hf O O O O Hf Hf O Hf Hf O O O O O O O O O Hf Hf Hf Hf O O O O O Hf O O Hf O O O O Hf O O O Hf Hf O O O Hf O O O O O O O O Dy Dy O O Dy O Sr O O Sr Dy Dy O Dy", "tags": "1000101110101100011011011111001100111011010100010001010111100101000010001122121211112122222221222112121221121122111212221221111111121222112212211111111111111111111", "positions_angstrom": [[10.018, 3.385, 9.692], [0.514, 7.755, 7.945], [7.578, 5.099, 5.984], [5.448, 2.96, 7.338], [10.085, 1.401, 11.162], [6.96, 9.418, 5.767], [7.966, 6.66, 14.104], [7.641, 3.975, 12.426], [2.551, 0.595, 9.308], [1.35, 4.02, 5.4], [2.001, 9.761, 13.261], [0.034, 3.964, 6.384], [1.303, 1.58, 9.149], [2.264, 8.008, 11.405], [3.249, 5.728, 5.63], [6.077, 6.374, 8.238], [7.47, 6.648, 5.41], [9.672, 6.295, 9.472], [10.266, 1.832, 9.561], [3.808, 7.034, 6.394], [5.311, 2.778, 10.904], [6.763, 3.371, 11.253], [5.039, 7.69, 5.565], [9.279, 10.504, 11.568], [0.276, 6.242, 11.751], [8.067, 0.019, 10.475], [5.678, 1.229, 10.494], [3.186, 4.119, 12.825], [6.71, 7.757, 7.671], [0.316, 5.029, 7.576], [6.616, 0.087, 9.747], [1.677, 9.528, 11.721], [4.504, 6.445, 7.768], [2.979, 3.756, 7.471], [8.797, 3.054, 13.045], [2.568, 0.089, 10.85], [8.554, 5.125, 11.663], [4.164, 3.02, 8.295], [9.252, 6.442, 11.004], [10.577, 9.476, 11.318], [4.05, 3.232, 5.147], [1.805, 6.062, 9.605], [5.555, 2.891, 5.732], [7.313, 5.391, 14.844], [9.461, 0.794, 8.578], [3.743, 1.508, 8.703], [9.966, 0.881, 7.048], [6.062, 9.089, 10.064], [0.534, 10.145, 6.736], [2.902, 4.169, 5.88], [2.411, 9.718, 8.475], [6.215, 6.47, 9.86], [6.595, 4.036, 5.22], [4.301, 3.094, 12.136], [0.008, 2.388, 6.772], [6.696, 4.402, 13.668], [3.718, 4.644, 14.243], [2.922, 5.573, 11.963], [5.913, 7.749, 12.338], [0.559, 6.25, 8.586], [9.084, 4.483, 5.818], [6.528, 7.741, 10.872], [1.488, 8.949, 7.39], [4.666, 3.66, 9.684], [8.576, 0.774, 6.238], [6.12, 1.372, 5.557], [6.996, 5.216, 7.519], [7.029, 0.372, 6.493], [1.84, 6.477, 11.177], [2.605, 8.134, 6.504], [6.599, 0.377, 8.117], [6.583, 7.89, 6.046], [2.002, 5.027, 18.059], [3.606, 8.546, 19.646], [6.946, 5.017, 23.396], [2.027, -0.231, 21.59], [4.669, 3.281, 19.243], [3.138, 8.516, 21.872], [0.752, 1.21, 15.416], [9.804, 3.267, 21.392], [5.777, 4.968, 19.473], [10.008, 3.227, 19.206], [6.06, -0.414, 17.956], [7.298, 1.516, 18.149], [4.503, 1.519, 23.36], [10.135, -0.244, 19.182], [0.551, -0.235, 22.977], [4.557, -0.231, 21.396], [9.752, 1.518, 23.351], [3.141, 1.518, 21.881], [8.388, 5.016, 21.868], [9.75, 5.021, 23.347], [6.947, 8.512, 23.396], [8.679, 8.553, 19.704], [1.694, 1.517, 23.404], [5.802, -0.237, 22.981], [4.554, 3.266, 21.397], [3.361, 6.633, 17.754], [3.839, 1.526, 15.654], [7.273, 3.264, 21.589], [4.624, 6.628, 19.314], [5.801, 6.764, 22.974], [8.748, 6.831, 17.782], [5.802, 3.265, 22.982], [8.389, 1.516, 21.874], [8.594, 3.056, 17.757], [8.689, 5.005, 19.716], [2.024, 3.267, 21.591], [7.894, 8.45, 16.0], [0.759, 3.532, 17.479], [9.801, 6.765, 21.385], [7.274, -0.235, 21.587], [0.686, 5.038, 19.558], [3.281, 4.933, 19.738], [7.59, 8.618, 17.897], [0.549, 3.266, 22.98], [5.106, 0.09, 16.07], [3.138, 5.018, 21.874], [1.693, 5.019, 23.398], [9.805, -0.23, 21.389], [0.82, 6.667, 17.434], [4.552, 6.764, 21.39], [6.946, 1.513, 23.4], [4.524, -0.035, 19.335], [6.162, 7.324, 18.368], [5.859, 1.541, 19.574], [10.07, 6.756, 19.309], [6.682, 1.33, 16.017], [3.432, 3.571, 17.504], [8.645, 1.533, 19.79], [8.673, -0.05, 17.793], [0.549, 6.766, 22.972], [10.131, 8.587, 14.565], [2.02, 6.767, 21.58], [4.504, 8.514, 23.347], [8.388, 8.515, 21.866], [1.049, 9.767, 15.062], [8.659, 10.421, 13.017], [7.272, 6.766, 21.579], [1.695, 8.513, 23.396], [2.222, 8.433, 17.782], [9.753, 8.517, 23.342], [4.502, 5.019, 23.352], [2.444, 8.467, 15.739], [1.761, 3.415, 12.791], [8.211, 7.676, 11.175], [0.833, 9.88, 17.305], [3.514, -0.302, 17.578], [5.998, 3.176, 17.678], [1.964, 1.623, 17.199], [9.61, 6.927, 15.782], [6.114, 5.452, 15.919], [5.44, 9.315, 14.666], [10.447, 3.61, 11.803], [8.605, 4.814, 15.662], [3.918, 7.572, 13.868], [0.783, 8.455, 19.384], [3.341, 1.559, 19.653], [9.124, 2.292, 15.373], [7.463, 8.78, 13.887], [7.33, 5.032, 17.93], [0.626, 1.479, 19.086], [4.853, 3.456, 15.746]]}, "notes_on_the_results": {"known_limit": "Where our DFT code holds a lanthanide's 4f shell in the core, it uses pslibrary's PAW files with an added f projector. That projector was set by agreement with VASP, so a repeat in VASP isn't wholly independent. "}, "run_times": ["melt and quench of 2 cells with the learned potential PET-MAD, 64 runs (163 atoms): 3,008 to 5,317 s each on 4 vCPUs (AMD EPYC, Intel Xeon).", "r²SCAN relaxation in our DFT code, 128 runs (163 atoms): 132 to 800 s each on 16 vCPUs (AMD EPYC, Intel Xeon).", "HSE06 single point in our DFT code, 4 runs (163 atoms): 485 to 1,202 s each on 16 vCPUs (AMD EPYC, Intel Xeon)."]}